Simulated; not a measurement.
{"material": "amorphous Si₇₇Zr₂₃ oxide", "family": "silicate glasses and oxynitrides", "design": {"base": "Si", "second": "Zr", "second_percent": 23, "third": null, "third_percent": 0, "fourth": null, "fourth_percent": 0, "nitrogen": 0}, "nominal_atomic_percent": {"O": 66.67, "Si": 25.67, "Zr": 7.67}, "method": "One cell of this glass, which learned potentials quenched from the melt and DFT then relaxed. One cell's values scatter about the glass's. Springs kept the hot anions from pairing. So fast a quench leaves more disorder than a real glass has, and the composition may really crystallise or unmix. VASP then calculated the cells in r²SCAN+rVV10 at one k-point, without spin. A cell counts as relaxed if no force is over 0.15 eV/Å. A learned potential proposes how the ions follow a strain or a field, and directions in which it slides are pinned. That can leave one cell's modulus a fifth too high. The moduli are Voigt's averages, an upper bound. Neighbours are counted within 1.32 times the cation's usual distance to its three nearest anions, and their means are over the cations. The mean bond length averages each kind of bond's median. The formation energy is from the elements' crystals and molecules, whose runs had their own cutoff and k-meshes, with no correction. The electrons' responses are plain r²SCAN's. The spectrum is of independent electrons on a finer mesh, with the empty bands raised by HSE06's shift. Tauc's line is fitted where α is 30,000 to 200,000 per cm, and no gap is given where it ends well below the cells' lowest transitions. The index is at 633 nm, from ε∞ in a finite field, with that spectrum's dispersion.", "check_against_measurements": {"summary": "Against measurements on dense films and bulk glasses of oxides and oxynitrides, this method's mean error, and its root-mean-square error in a change, were: density 1% low and 5% (45 cases); Young's modulus 18% low and 21% (29 cases); index 1% high and 3% (34 cases); dielectric constant κ 3% low and 37% (76 cases); Tauc gap 13% low and 23% (31 cases, and 1 with no value). Over amorphous materials of all sorts, they were 1% high and 2% for 50 bond lengths, and 1% high and 13% for 53 coordination numbers. No formation energy or thermal conductivity was compared.", "properties": {"density": {"bar": "met", "least_change_taken_as_resolved": "12%"}, "Young's modulus": {"bar": "missed, with an error in a change of 21% (23% among films), against a bar of 11% and 64% for predicting no change", "least_change_taken_as_resolved": "26%"}, "refractive index": {"bar": "missed, with an error in a change of 4.1% among films, against a bar of 3.5% and 19% for predicting no change", "least_change_taken_as_resolved": "7%"}, "dielectric constant κ": {"bar": "missed, with an error in a change of 37% (45% among films), against a bar of 15% and 90% for predicting no change", "least_change_taken_as_resolved": "57%"}, "Tauc gap": {"bar": "missed, with an error in a change of 23%, against a bar of 9% and 39% for predicting no change", "least_change_taken_as_resolved": "26%"}, "mean bond length": {"bar": "missed, with an error in a change of 2.7% among films, against a bar of 2% and 22% for predicting no change", "least_change_taken_as_resolved": "4%"}, "mean coordination number": {"bar": "missed, with an error in a change of 13% (15% among films), against a bar of 10% and 69% for predicting no change", "least_change_taken_as_resolved": "17%"}}}, "atoms_in_the_cell": {"O": 68, "Si": 26, "Zr": 8}, "density_g_per_cm3": 2.898, "youngs_modulus_gpa": 72.942, "mean_coordination": 4.353, "mean_bond_length_angstrom": 1.745, "formation_energy_ev_per_atom": -3.077, "static_dielectric_constant": 6.352, "refractive_index": 1.62, "tauc_gap_ev": 5.788, "bulk_modulus_gpa": 41.207, "shear_modulus_gpa": 30.267, "electronic_dielectric_constant": 2.578, "hse06_gap_between_levels_at_gamma_ev": 5.641, "failures": [], "structure_from_the_learned_potential": {"cubic_cell_side_angstrom": 11.357, "positions_angstrom": {"O": [[6.666, 5.394, 9.515], [2.266, 7.275, 3.934], [10.677, 5.761, 1.847], [10.872, 2.494, 10.929], [4.79, 0.184, 9.471], [8.1, 6.079, 1.719], [6.758, 3.86, 5.658], [7.065, 1.474, 2.059], [10.054, 9.488, 10.344], [1.808, 4.77, 4.296], [9.964, 9.644, 7.781], [6.744, 6.165, 3.971], [3.405, 8.531, 1.82], [9.837, 4.457, 5.794], [0.974, 7.767, 1.694], [10.932, 5.783, 7.818], [3.761, 9.427, 8.171], [5.347, 7.518, 10.16], [9.061, 3.929, 0.696], [7.644, 8.43, 2.966], [4.591, 1.892, 2.443], [3.869, 0.377, 6.602], [9.645, 1.453, 1.798], [8.437, 9.378, 5.301], [8.294, 10.989, 3.359], [1.095, 0.486, 11.26], [2.882, 9.292, 10.658], [3.485, 11.059, 1.218], [1.031, 9.957, 8.907], [0.054, 6.573, 10.855], [11.058, 2.786, 4.105], [6.976, 7.808, 8.331], [1.618, 0.293, 5.295], [3.946, 2.141, 10.99], [9.869, 8.189, 1.105], [3.347, 2.194, 4.728], [5.949, 3.821, 3.239], [9.06, 6.946, 6.475], [6.26, 2.297, 9.492], [5.32, 9.489, 0.243], [5.9, 7.182, 1.495], [6.312, 9.917, 7.135], [0.103, 6.511, 5.352], [1.749, 0.96, 2.824], [1.637, 9.692, 3.424], [10.537, 0.454, 9.255], [3.827, 11.168, 3.996], [4.84, 6.28, 7.775], [7.64, 8.413, 11.138], [4.715, 5.356, 5.259], [1.959, 2.48, 6.821], [3.901, 2.563, 8.465], [8.589, 2.243, 4.853], [9.047, 4.26, 3.318], [1.866, 3.205, 1.635], [2.023, 7.577, 8.859], [5.945, 1.468, 4.758], [8.657, 3.245, 9.015], [8.312, 1.736, 10.981], [1.403, 1.952, 9.209], [2.04, 4.429, 8.806], [2.558, 6.267, 6.339], [7.359, 1.523, 6.999], [7.497, 10.79, 9.302], [6.164, 3.531, 0.688], [6.037, 9.955, 4.412], [8.513, 10.611, 0.878], [4.462, 7.989, 5.768]], "Si": [[6.106, 8.054, 0.165], [0.302, 1.309, 10.15], [6.004, 2.713, 2.032], [2.078, 8.29, 2.716], [9.538, 2.347, 0.448], [7.564, 9.696, 4.007], [2.336, 2.936, 8.351], [10.778, 10.152, 9.056], [2.143, 11.14, 3.826], [7.083, 6.966, 2.614], [8.342, 0.452, 1.986], [4.174, 6.501, 6.298], [3.708, 9.618, 0.643], [9.012, 9.228, 0.203], [11.069, 7.097, 0.978], [2.702, 1.286, 6.04], [5.973, 6.666, 8.863], [6.046, 4.799, 4.53], [10.288, 5.921, 6.342], [4.549, 1.313, 3.975], [9.265, 5.012, 1.94], [7.145, 2.264, 5.601], [4.711, 1.778, 9.632], [9.667, 3.417, 4.564], [2.455, 9.112, 9.095], [1.651, 6.198, 4.98]], "Zr": [[8.096, 1.336, 8.841], [0.933, 6.025, 9.152], [1.549, 3.011, 3.511], [4.763, 9.938, 5.958], [7.353, 3.795, 10.403], [5.763, 9.89, 9.108], [2.576, 1.441, 0.876], [8.362, 8.691, 7.086]]}}, "structure_relaxed_by_dft": {"cubic_cell_side_angstrom": 11.344, "positions_angstrom": {"O": [[6.688, 5.397, 9.476], [2.234, 7.264, 3.932], [10.665, 5.768, 1.874], [10.883, 2.491, 10.902], [4.812, 0.187, 9.469], [8.077, 6.055, 1.708], [6.729, 3.843, 5.658], [7.067, 1.481, 2.058], [10.044, 9.466, 10.323], [1.77, 4.768, 4.323], [9.97, 9.632, 7.754], [6.74, 6.154, 3.978], [3.411, 8.534, 1.844], [9.803, 4.453, 5.794], [0.972, 7.783, 1.672], [10.909, 5.776, 7.82], [3.773, 9.414, 8.181], [5.317, 7.475, 10.172], [9.085, 3.927, 0.688], [7.649, 8.413, 2.95], [4.588, 1.891, 2.424], [3.862, 0.369, 6.599], [9.652, 1.449, 1.789], [8.429, 9.357, 5.289], [8.296, 10.976, 3.346], [1.1, 0.477, 11.257], [2.878, 9.281, 10.667], [3.501, 11.066, 1.22], [1.044, 9.948, 8.903], [0.021, 6.563, 10.845], [11.045, 2.772, 4.107], [6.912, 7.836, 8.329], [1.61, 0.313, 5.285], [3.956, 2.162, 10.97], [9.839, 8.178, 1.107], [3.351, 2.195, 4.717], [5.928, 3.82, 3.233], [9.005, 6.94, 6.507], [6.28, 2.3, 9.481], [5.321, 9.478, 0.246], [5.882, 7.166, 1.504], [6.308, 9.925, 7.108], [0.063, 6.525, 5.356], [1.748, 0.968, 2.811], [1.617, 9.686, 3.42], [10.531, 0.445, 9.247], [3.813, 11.155, 3.988], [4.811, 6.258, 7.775], [7.619, 8.396, 11.111], [4.689, 5.35, 5.253], [1.966, 2.497, 6.804], [3.918, 2.559, 8.44], [8.572, 2.233, 4.843], [9.031, 4.242, 3.309], [1.886, 3.222, 1.643], [2.029, 7.562, 8.864], [5.936, 1.453, 4.748], [8.685, 3.232, 9.005], [8.314, 1.731, 10.966], [1.428, 1.906, 9.177], [2.037, 4.406, 8.83], [2.528, 6.271, 6.346], [7.349, 1.502, 6.99], [7.526, 10.747, 9.262], [6.179, 3.539, 0.676], [6.032, 9.944, 4.371], [8.499, 10.6, 0.861], [4.451, 7.979, 5.773]], "Si": [[6.089, 8.033, 0.169], [0.319, 1.295, 10.132], [6.004, 2.72, 2.019], [2.068, 8.283, 2.715], [9.548, 2.342, 0.438], [7.567, 9.682, 3.986], [2.348, 2.925, 8.341], [10.775, 10.131, 9.04], [2.125, 11.132, 3.817], [7.073, 6.949, 2.614], [8.341, 0.455, 1.973], [4.146, 6.489, 6.298], [3.712, 9.616, 0.659], [8.994, 9.214, 0.191], [11.047, 7.096, 0.988], [2.705, 1.29, 6.035], [5.943, 6.658, 8.856], [6.024, 4.791, 4.532], [10.241, 5.922, 6.349], [4.547, 1.308, 3.955], [9.257, 5.004, 1.939], [7.131, 2.25, 5.593], [4.73, 1.783, 9.617], [9.652, 3.41, 4.563], [2.464, 9.1, 9.101], [1.611, 6.206, 4.992]], "Zr": [[8.106, 1.325, 8.824], [0.93, 6.01, 9.156], [1.553, 3.017, 3.521], [4.766, 9.928, 5.923], [7.376, 3.805, 10.378], [5.767, 9.871, 9.09], [2.583, 1.458, 0.87], [8.331, 8.716, 7.09]]}}, "run_times": ["melt and quench on the learned potential PET-MAD-S 1.6 (with VASP's single points, to correct its pressure), 6 runs (99 to 102 atoms): 2,822 to 5,950 s each on 4 vCPUs (AMD EPYC, Intel Xeon).", "r²SCAN+rVV10 relaxation in VASP, 6 runs (99 to 102 atoms): 249 to 680 s each on 16 vCPUs (AMD EPYC, Intel Xeon).", "r²SCAN response to a field in VASP, 4 runs (99 to 102 atoms): 1,179 to 1,832 s each on 16 vCPUs (AMD EPYC, Intel Xeon).", "r²SCAN+rVV10 force constants in VASP, 4 runs (99 to 102 atoms): 522 to 751 s each on 16 vCPUs (AMD EPYC).", "r²SCAN+rVV10 elastic constants in VASP, 6 runs (99 to 102 atoms): 928 to 1,201 s each on 16 vCPUs (AMD EPYC).", "HSE06 levels in VASP, 4 runs (99 to 102 atoms): 134 to 236 s each on 16 vCPUs (AMD EPYC, Intel Xeon).", "r²SCAN optical spectrum in VASP, 4 runs (99 to 102 atoms): 450 to 854 s each on 16 vCPUs (AMD EPYC, Intel Xeon).", "r²SCAN response to a field in VASP (again, by damped steps, as the Born charges had missed their sum rule), 2 runs (102 atoms): 1,486 to 1,832 s each on 16 vCPUs (AMD EPYC, Intel Xeon)."]}